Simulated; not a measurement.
{"formula": "CdSc2S4", "space_group": "Fd-3m", "property": "relaxed structure and ground state", "method": {"name": "BLYP", "program": "dft", "in_general": "The crystal is relaxed with density functional theory in a plane-wave PAW code, using BLYP, a GGA functional, with spin. DFT starts from a learned potential's guess (PET-MAD or PET-OMat) where that lies near the starting structure, and from the starting structure too where the guess goes far. A few collinear magnetic orders are tried wherever a moment survives, and the relaxation keeps the starting symmetry unless such an order lowers it. All this is at 0 K, for perfectly ordered crystals, without zero-point energy, spin–orbit coupling, a Hubbard U or long-range dispersion forces."}, "structure": {"origin_choice": 2, "cell": {"a": 10.984}, "sites": [["Cd", "8a", 0.125, 0.125, 0.125], ["Sc", "16d", 0.5, 0.5, 0.5], ["S", "32e", 0.2612, 0.2612, 0.2612]], "relaxed_in": "BLYP", "starting_structure": "a calculated one from the Materials Project", "before_relaxation": {"space_group": "Fd-3m", "origin_choice": 2, "cell": {"a": 10.79}, "sites": [["Cd", "8a", 0.125, 0.125, 0.125], ["Sc", "16d", 0.5, 0.5, 0.5], ["S", "32e", 0.2603, 0.2603, 0.2603]]}}, "values": {"volume_Å3_per_atom": 23.67, "density_g_per_cm3": 3.31, "formation_energy_eV_per_atom": -1.66, "band_gap_eV": 0.99, "least_direct_gap_eV": 0.99, "magnetic_order": "none"}, "notes_on_the_results": {"notes": ["Relaxed CdSc₂S₄: space group Fd-3m, 14 atoms in the primitive cell, 23.67 Å³ per atom, 3.31 g/cm³", "Neighbours: Cd has 4 S at 2.59 Å [CdS₄ tetrahedron]. Sc has 6 S at 2.63 Å [ScS₆ octahedron, angles 85 to 95°]. S has 1 Cd at 2.59 Å and 3 Sc at 2.63 Å. The shortest Sc–Sc distance is 3.88 Å.", "Formation energy: −1.660 eV per atom, from hcp Cd (space group P6_3/mmc), hcp Sc (space group P6_3/mmc) and orthorhombic S₈ (space group Fddd).", "Magnetism: no moments survive from a start with parallel spins.", "Band gap (BLYP): 0.99 eV, direct, at Γ."]}, "run_times": {"this_calculation": ["BLYP single point, 3 runs (14 atoms): from 5 s (3×3×3 k-mesh, spin-polarised) to 11 s (128 k-points) on 4 vCPUs (AMD EPYC), summing to 23 s.", "BLYP relaxation (14 atoms, 4×4×4 k-mesh, 5 steps): 16 s on 4 vCPUs (AMD EPYC).", "BLYP single point with band energies, 2 runs (14 atoms, 4×4×4 k-mesh): 6 s (bands at 2 k-points) and 10 s (bands at 32 k-points) on 4 vCPUs (AMD EPYC).", "Together these used 3.7 vCPU-minutes."]}}